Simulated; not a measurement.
{"formula": "GaN", "space_group": "P6_3mc", "property": "a dopant's or impurity's charge states, levels and formation energy", "of": {"defect": "Mg on Ga's site"}, "series": ["Guests on Ga's site in GaN (P6_3mc)", "Mg on Ga's site in different crystals"], "results": {"r²SCAN": {"method": {"name": "r²SCAN supercell at one k-point, searched from several starting structures in PBEsol, corrected for its size, and set against HSE06's band edges, with the energies of the states that are stable or nearly so from a larger supercell of 140 atoms", "program": "VASP 6.6.1 for the supercells and the alignment of the band edges, and our DFT code for the host's permittivities, gap in HSE06 and competing phases, with our own scripts for the search, the relaxations and the size correction", "known_error": "As it's run here, 23 levels of single acceptors were 0.20 eV from measured ones on average, or 48% of their mean depth, and mostly too deep. It gave no value for 1 more, which may be the harder ones. The tests of the method as it's run here weren't blind: the calculation, and our rules for which values count, were refined after results on those cases had been seen, though nothing was fitted to them. With earlier builds and no larger supercell, a blind test missed our pass mark on 15 acceptors, whose depths were 0.20 eV from measured ones on average (75% of the mean depth), and mostly too large. Localised holes have come out as much as 0.8 eV too deep, which for Zn in Ga₂O₃ was 108% of the measured depth. Formation energies were checked only for 8 interstitial 3d metals in Si, and were 0.43 eV (16%) from measured ones on average, and mostly too low.", "formation_energies": "They are VASP's, all raised by 0.07 eV, which is our DFT code's difference from it on single points at a charge of −1, each with its own elements. That is because VASP's PAW files here are lighter."}, "values": {"host_band_gap_in_HSE06_eV": 3.21, "stable_charges": [0, -1], "further_charges_may_be_stable": true, "transition_levels": [{"charges": "0/-1", "rests_on": "the carrier's orbital in the distorted cell without it, which avoids self-interaction", "above_valence_band_eV": 0.32, "below_conduction_band_eV": 2.9}], "formation_energy_with_fermi_level_at_valence_band_top_eV": {"0": 2.18, "-1": 2.5}, "formation_energy_with_fermi_level_in_mid_gap_eV": 0.89, "growth_for_these_energies": {"favours_the_defect": "most", "chemical_potentials_from_elements_at_0_K_eV": {"Mg": -0.85, "Ga": -0.27}, "in_equilibrium_with": ["N₂ gas at 1000 K and 1 bar", "solid Mg₃N₂ from the Materials Project"]}, "unpaired_electrons": {"0": 1, "-1": 0}}, "bader_charges": {"method": "Bader's partition of r²SCAN's density in our DFT code, on VASP's structures and spins, in units of e. They are usually much smaller than formal charges.", "by_the_cell's_charge": {"−1": {"guest": 1.69, "atom_that_it_replaces": 1.67, "nearest_neighbours": [{"element": "N", "count": 4, "mean_charge": -1.8, "in_the_perfect_crystal": -1.67}]}}}, "second_code": {"method": "Our DFT code repeated the stable states in r²SCAN as single points on VASP's structures and spins, with its own PAW files and its own energies of the elements. It then searched each for a lower electronic state, with the spin free and the atoms held. The structures, the band edges, any change in a larger supercell and any hydrogen-like estimate are taken from the first calculation, so those aren't checked. For a localised carrier only the closed shell at its structure was repeated, since its energy is taken from that.", "levels_above_valence_band": {"(0/−1)": {"VASP_eV": 0.32, "dft_eV": 0.32, "difference_as_percent_of_the_gap": 0.1}}, "formation_energy_from_the_elements_in_mid_gap": {"VASP_eV": 0.24, "dft_eV": 0.31, "difference_as_percent": 27.3}, "search_by_charge": {"−1": "It found no state more than 0.05 eV lower."}}}, "HSE06": {"method": {"name": "HSE06 supercell at one k-point, with the atoms relaxed from where r²SCAN left them after a search in PBEsol, and corrected for its size, with r²SCAN's changes of energy in a larger supercell of 140 atoms", "program": "Our DFT code, after the semilocal runs in VASP 6.6.1, with our own scripts for the search, the relaxations and the size correction", "known_error": "As it's run here, 22 levels of single acceptors were 0.12 eV from measured ones on average, or 29% of their mean depth. It gave no value for 2 more, which may be the harder ones. The tests of the method as it's run here weren't blind: the calculation, and our rules for which values count, were refined after results on those cases had been seen, though nothing was fitted to them. It usually binds a localised hole less deeply than the study in r²SCAN does."}, "values": {"host_band_gap_eV": 3.21, "stable_charges": [0, -1], "further_charges_may_be_stable": true, "transition_levels": [{"charges": "0/-1", "above_valence_band_eV": 0.33, "below_conduction_band_eV": 2.88, "doubt": "Its hole may be widely spread, which in so small a cell makes it too deep"}]}}, "DD-RSH-CAM": {"method": {"name": "DD-RSH-CAM supercell at one k-point, with the atoms relaxed from where r²SCAN left them after a search in PBEsol, and from its own state with a further hole, and corrected for its size, with r²SCAN's changes of energy in a larger supercell of 140 atoms", "program": "Our DFT code, after the semilocal runs in VASP 6.6.1, with our own scripts for the search, the relaxations and the size correction", "known_error": "As it's run here, 20 levels of single acceptors were 0.53 eV from measured ones on average, or 122% of their mean depth, and mostly too deep. We count that as a miss. It gave no value for 4 more, which may be the harder ones. The tests of the method as it's run here weren't blind: the calculation, and our rules for which values count, were refined after results on those cases had been seen, though nothing was fitted to them. Localised holes have come out over 1 eV too deep, which for Li in MgO is over 150% of the measured depth."}, "values": {"host_band_gap_eV": 3.63, "stable_charges": [1, 0, -1], "further_charges_may_be_stable": true, "transition_levels": [{"charges": "+1/0", "above_valence_band_eV": 0.09, "below_conduction_band_eV": 3.54}, {"charges": "0/-1", "above_valence_band_eV": 0.69, "below_conduction_band_eV": 2.95}]}}}, "formation_energy_from_the_elements_in_mid_gap": {"about": "The guest comes from its element at 0 K, and any atom that it replaces returns to its own, so no compound limits their chemical potentials. The Fermi level is in the middle of HSE06's gap, and each method has its own lowest charge there. The elements have r²SCAN's structures and magnetic orders in each method, but for weak moments and moves worth under 0.05 eV, and any change that r²SCAN found in a larger supercell is added in each, unless the notes on HSE06 say otherwise. Unless it's noted otherwise, the r²SCAN and rev-vdW-DF2 values are VASP's, shifted by our DFT code's difference from it on single points in r²SCAN. The HSE06 value comes from the same code and supercells as its levels, with no dispersion forces. The rev-vdW-DF2 value comes from single points in VASP on r²SCAN's structures and spins, at each charge within 0.5 eV of the lowest in r²SCAN. HSE06's and rev-vdW-DF2's formation energies haven't been checked against measurements.", "r²SCAN": {"program": "VASP, shifted towards our DFT code", "charge": -1, "energy_eV": 0.31}, "HSE06": {"program": "our DFT code", "charge": -1, "energy_eV": 0.46, "by_charge_with_fermi_level_at_valence_band_top_eV": {"0": 1.74, "−1": 2.07}}, "rev-vdW-DF2": {"program": "VASP, shifted towards our DFT code", "charge": -1, "energy_eV": 0.24}, "agreement": {"on_the_sign": "they agree", "spread_eV": 0.22, "spread_as_percent_of_the_mean_size": 65}}, "explaining_quantities": {"about": "These are for the first supercell, and the charges that came out stable, except those whose energy is only an estimate. Each functional relaxes from the last one's structure, and stops once it's predicted to gain under 8 meV more (16 in r²SCAN, after its first step), so distances may be a few hundredths of an Å off its own minimum, or still the last one's. One k-point can split bonds that should be equal, by as much as 6% for a soft centre in a narrow gap, and so a splitting of that size doesn't show a real distortion. A guest's move off its site may be false too. Orbitals are Kohn–Sham ones at the supercell's one k-point, which misses the band edges, and count from that functional's own valence-band top with no correction for the cell's charge, so they aren't transition levels. The nearest atoms needn't all be bonded.", "host_band_edges_on_r²SCAN's_structure_with_the_mean_potentials_aligned": {"r²SCAN": {"valence_band_top_eV": 0.0, "conduction_band_bottom_eV": 2.33}, "HSE06": {"valence_band_top_eV": -0.56, "conduction_band_bottom_eV": 2.65}}, "host_static_permittivity_in_r²SCAN_principal_values": [9.6, 9.6, 10.6], "r²SCAN": {"moments_and_shares": "within VASP's atomic spheres", "nearest_atoms_of_the_replaced_atom_Å": {"N": [1.95, 1.95, 1.95, 1.95]}, "by_charge": {"0": {"nearest_atoms_Å": {"N": [1.98, 1.99, 1.99, 2.25]}, "guest_off_its_site_Å": 0.1, "largest_move_of_a_host_atom_Å": 0.19, "percent_of_the_trapped_carrier_on_the_guest": 2}, "-1": {"nearest_atoms_Å": {"N": [2.02, 2.02, 2.02, 2.04]}, "guest_off_its_site_Å": 0.01, "largest_move_of_a_host_atom_Å": 0.08, "the_cell's_moment_μB": 0, "highest_filled_orbital": {"eV": 0.02, "percent_on_the_guest": 1}, "lowest_empty_orbital": {"eV": 3.45, "percent_on_the_guest": 0}}}}, "HSE06": {"moments_and_shares": "Hirshfeld's and Voronoi's, in our DFT code", "nearest_atoms_of_the_replaced_atom_Å": {"N": [1.95, 1.95, 1.95, 1.95]}, "by_charge": {"0": {"nearest_atoms_Å": {"N": [2.03, 2.03, 2.04, 2.07]}, "guest_off_its_site_Å": 0.01, "largest_move_of_a_host_atom_Å": 0.12, "the_cell's_moment_μB": 1, "moment_on_the_guest_μB": 0.02, "highest_filled_orbital": {"eV": -0.17, "percent_on_the_guest": 1}, "lowest_empty_orbital": {"eV": 0.41, "percent_on_the_guest": 3}}, "-1": {"no_atom_moved_in_this_functional": true, "nearest_atoms_Å": {"N": [2.02, 2.02, 2.02, 2.04]}, "guest_off_its_site_Å": 0.01, "largest_move_of_a_host_atom_Å": 0.08, "the_cell's_moment_μB": 0, "highest_filled_orbital": {"eV": -0.04, "percent_on_the_guest": 1}, "lowest_empty_orbital": {"eV": 4.34, "percent_on_the_guest": 0}}}}, "DD-RSH-CAM": {"moments_and_shares": "Hirshfeld's and Voronoi's, in our DFT code", "nearest_atoms_of_the_replaced_atom_Å": {"N": [1.95, 1.95, 1.95, 1.95]}, "by_charge": {"+1": {"nearest_atoms_Å": {"N": [1.98, 1.99, 2.11, 2.24]}, "guest_off_its_site_Å": 0.1, "largest_move_of_a_host_atom_Å": 0.19, "the_cell's_moment_μB": 2, "moment_on_the_guest_μB": 0.06, "highest_filled_orbital": {"eV": -0.27, "percent_on_the_guest": 0}, "lowest_empty_orbital": {"eV": 1.15, "percent_on_the_guest": 6}}, "0": {"nearest_atoms_Å": {"N": [2.0, 2.01, 2.02, 2.17]}, "guest_off_its_site_Å": 0.05, "largest_move_of_a_host_atom_Å": 0.17, "the_cell's_moment_μB": 1, "moment_on_the_guest_μB": 0.03, "highest_filled_orbital": {"eV": -0.18, "percent_on_the_guest": 1}, "lowest_empty_orbital": {"eV": 1.5, "percent_on_the_guest": 6}}, "-1": {"no_atom_moved_in_this_functional": true, "nearest_atoms_Å": {"N": [2.02, 2.02, 2.02, 2.04]}, "guest_off_its_site_Å": 0.01, "largest_move_of_a_host_atom_Å": 0.08, "the_cell's_moment_μB": 0, "highest_filled_orbital": {"eV": -0.05, "percent_on_the_guest": 1}, "lowest_empty_orbital": {"eV": 4.87, "percent_on_the_guest": 1}}}}}, "structure": {"host": {"relaxed_in": "r²SCAN", "relaxed_by": "our DFT code", "cell": {"a": 3.184, "c": 5.184}, "sites": [["Ga", "2b", "1/3", "2/3", 0], ["N", "2b", "1/3", "2/3", 0.3768]], "starting_structure": "a calculated one from the Materials Project"}, "defect_in_r²SCAN": {"supercell_vectors_Å": [[9.552, 0.0, 0.0], [4.776, 8.272, 0.0], [0.0, 0.0, 10.369]], "the_16_nearest_atoms_from_the_guest_by_charge_Å": {"0": [["N", -1.66, -0.95, -0.55], ["N", 1.66, -0.95, -0.55], ["N", 0.0, 1.92, -0.54], ["N", -0.01, 0.0, 2.25], ["Ga", -0.01, 1.85, -2.47], ["Ga", 1.6, -0.93, -2.47], ["Ga", -1.62, -0.93, -2.47], ["N", -0.01, 0.0, -3.11], ["Ga", 1.6, -2.75, 0.09], ["Ga", 3.18, 0.0, 0.09], ["Ga", -1.6, -2.75, 0.09], ["Ga", -3.19, 0.0, 0.09], ["Ga", 1.58, 2.77, 0.09], ["Ga", -1.59, 2.77, 0.09], ["Ga", 1.63, -0.95, 2.69], ["Ga", -1.64, -0.94, 2.69]], "-1": [["N", -1.65, -0.95, -0.65], ["N", 1.66, -0.95, -0.65], ["N", 0.0, 1.91, -0.65], ["N", 0.0, 0.0, 2.04], ["Ga", 0.0, 1.84, -2.56], ["Ga", 1.6, -0.93, -2.56], ["Ga", -1.6, -0.93, -2.56], ["Ga", -3.17, -0.01, 0.01], ["Ga", -1.6, -2.74, 0.01], ["Ga", 1.6, -2.74, 0.01], ["Ga", 3.18, -0.01, 0.01], ["Ga", -1.58, 2.76, 0.01], ["Ga", 1.58, 2.76, 0.01], ["Ga", 1.57, -0.91, 2.61], ["Ga", 0.0, 1.82, 2.61], ["Ga", -1.58, -0.91, 2.61]]}}}, "notes": {"on all the methods": ["Charges from +1 to −1 were calculated, in a supercell of 72 atoms whose images lie 9.6 Å apart. There, at one mean-value k-point, away from Γ, VASP relaxed 20 defect structures with PBEsol, and then, with r²SCAN, the best at each charge that the defect held. A relaxation stops, often at its first step in the second functional, once it is predicted to gain under 4 meV more in the first or 8 meV in the second (16 after its first step), and that gain is counted. One that runs out of steps may have up to 50 meV left. The size correction (after Kumagai and Oba) uses a static permittivity of 9.6 to 10.6 by axis. Of the structures in PBEsol, 8 began from random distortions, at charges of 0 and −1. Where PBEsol left other forms near the best there, the lowest few were relaxed in r²SCAN too. That stage found no clearly lower state that is counted.", "Only the nearest neighbours are listed, so longer bonds may be left out.", "Every value leaves out spin–orbit coupling, which in r²SCAN hardly changes the host's gap.", "The host was relaxed with its symmetry kept. On a coarser k-mesh that both codes took, VASP's gap with the supercell's PAW files differs from our DFT code's in HSE06 by −0.009 eV (−0.3%), and in DD-RSH-CAM by −0.003 eV (−0.1%).", "DD-RSH-CAM's share of exact exchange comes from the electronic permittivity in r²SCAN, and wasn't made self-consistent. Fitted to the screening in the random-phase approximation on r²SCAN's bands, its inverse range is 1.44 Å⁻¹.", "The search can still miss a lower structure. In 91 settled defects of a random sample, twelve further random starting structures at each charge that they held lowered the least energy at some Fermi level by over 0.1 eV in 11, in r²SCAN's first supercell. The median of those falls was 0.4 eV (17% of the gap), and the largest 1.9 eV. Counting unstable charges too, 27 of 424 states fell by over 0.1 eV. This record's values include no such further random structures.", "To scale any error here, 0.1 eV is 3.1% of this crystal's gap in HSE06. The tests and other runs of ours that the methods' notes cite mostly used earlier builds of the programs."], "on r²SCAN": ["Aligned by the mean electrostatic potential, HSE06's valence-band top lies 0.56 eV below r²SCAN's, and its conduction-band bottom 0.32 eV above r²SCAN's, whose gap is 2.33 eV with the supercell's settings. Unless it is said below, a deep level stays put while those edges move, so its depth changes by that edge's shift.", "With r²SCAN, VASP also relaxed the states that are stable or nearly so in a larger supercell, of 140 atoms whose images lie 12.2 Å apart, and corrected them likewise. That changed their energies by +0.03 eV at 0, −0.01 eV at 0 with the hole trapped and −0.03 eV at −1. The results include those changes, while the structures are the first cell's. Any other charge takes the change of the nearest one that was repeated without a trapped carrier. Counting from the valence-band top, the first cell alone gave (0/−1) at 0.34 eV.", "At the level (0/−1) the hole is localised on a single N (one with 3 Ga and 1 Mg neighbours), though it is at the point of spreading. Its energy is taken from the orbital that it empties, in the distorted cell with that orbital filled, since r²SCAN would spread it out, and moves with the valence-band top from r²SCAN to HSE06. It isn't known whether the defect can turn positive, since no starting structure put a second hole into the first one's distortion.", "At a charge of −1, it has 4 N at 2.02 Å, where Ga had 4 N at 1.95 Å. At a charge of 0 the defect has the localised hole. 41% of its orbital is on one N, with 6% on another N nearby. The first N's 3 bonds to Ga, of 1.91 Å, lengthen by 0.03 Å, and its bond to Mg, of 2.04 Å, lengthens by 0.21 Å.", "The following capture's numbers are only for information, and aren't settled, since the carrier is loosely trapped, and in an earlier test in GaN such a one's emission came out 0.8 eV too low, or 23% of its gap. At a charge of 0 the defect can capture an electron from the conduction-band bottom, which frees 2.90 eV. The atoms then move, by 1.3 amu^½ Å in mass-weighted distance, and give 0.37 eV to phonons, so the emission peaks at 2.53 eV. That relaxation includes its change of −0.16 eV from the first supercell to the larger one in r²SCAN. Of the first supercell's 0.53 eV, 0.15 eV is the correction for the cell's size, mostly for the ions' polarisation beyond it. The motion and its forces are only those within the cell. By the forces that set off that motion, the phonons' mean energy is 56 meV, and so the Huang–Rhys factor is 6.5. That makes the band 0.34 eV wide at half its height in the cold, and 0.38 eV at 300 K. The two states' parabolas cross 4.3 eV up, which is the classical barrier to capture without light. Any error in HSE06's gap passes into these energies.", "With the Fermi level at the valence-band top, the formation energy is 4.11 eV at a charge of +1. By these runs that charge is never stable, and in a larger cell the defect may not keep it.", "N₂ is taken as no richer than at 1000 K and 1 bar, and all else is at 0 K. With the Fermi level less than 0.72 eV below the conduction-band bottom its energy is below zero, so it would form until it had pushed the Fermi level back.", "In GaN, two holes that spread as far over their neighbours as this one still came out about 0.2 eV too deep, or 6% of its gap, in the larger supercell. HSE06 often makes so wide a gap too narrow, by a few tenths of an eV or, in the widest, by over 2 eV, so levels may lie further from one edge or both than is given, and one just inside the true gap may be missed. The edges' error also passes into the formation energies of charged states, and of those with a shallow or localised carrier.", "The chemical potentials rest on energies at 0 K in r²SCAN, by our DFT code, of the elements, the host and any competing phases, each relaxed within its symmetry and searched for lower magnetic states in small cells. Those phases were picked from lists of known and predicted crystals by earlier calculations and learned potentials' estimates, so one may have been missed. Unmeasured cells that seem to be only the host with a little of the guest weren't counted."], "on HSE06": ["Our DFT code then relaxed the perfect cell and four of the defect's structures in HSE06, on the same lattice. The perfect cell's atoms hardly moved. The valence-band top and the gap of 3.21 eV are HSE06's by our DFT code for the crystal's own cell, whose atoms were relaxed likewise, but on a k-mesh and with its symmetry kept. That hardly changed the gap.", "A carrier is widely spread in the hybrid. In so small a cell such a hole's exchange with itself and the size correction tend to make its level too deep, and it may really be shallow.", "At each structure's end our DFT code searched for a lower electronic state, with the net spin free. The atoms were held in that search, so it can miss a state that is lower only once they have moved. For the states that count it found none more than 0.03 eV lower.", "With r²SCAN, VASP also relaxed the states that are stable or nearly so in a larger supercell, of 140 atoms whose images lie 12.2 Å apart, and corrected them likewise. That changed their energies by −0.01 eV at 0 and −0.03 eV at −1. HSE06 wasn't run in that cell, and its energies at those charges are given the same changes. Any other charge takes the change of the nearest one that was repeated without a trapped carrier. Where its own hole is spread and not trapped, that state takes the change of the one without it.", "As the Fermi level rises through the gap, the defect's charge goes from 0 to −1. (0/−1) lies 0.33 eV above the valence-band top and 2.88 eV below the conduction-band bottom. No positive state was found to be stable in the gap (but no starting structure put a second hole into the first one's distortion).", "Counting from the valence-band top, the study from r²SCAN's energies, in the same gap, has (0/−1) at 0.32 eV. That study's energy at a charge of 0 isn't plain r²SCAN's, whose self-interaction tends to spread a carrier. The trapped hole's energy is taken from its orbital, as calculated in the same structure without that carrier.", "At a charge of −1, it has 4 N at 2.02 Å, where Ga had 4 N at 1.95 Å. At a charge of 0, with one unpaired electron and 50% of the atoms' spin on three N, it has 4 N at 2.03 to 2.07 Å, where Ga had 4 N at 1.95 Å.", "The defect's own relaxation in HSE06 gained 0.01 eV at +1, 0.03 eV at 0 and 0.00 eV at −1. At a charge of 0 a carrier has a wide orbital, which in so small a cell gains up to 0.16 eV too much by exchange with itself, so it may be bound that much less. With self-interaction taken out, the study in r²SCAN traps a hole 0.32 eV from the valence-band top, at a charge of 0. Methods can differ by half an eV or more on such a carrier, even on one structure.", "The following capture's numbers are only for information, and aren't settled, since a carrier has a wide orbital, which so small a cell confines. At a charge of 0 the defect can capture an electron from the conduction-band bottom, which frees 2.88 eV. The atoms then move, by 0.7 amu^½ Å in mass-weighted distance, and give 0.24 eV to phonons, so the emission peaks at 2.64 eV. Of that relaxation, 0.14 eV is the correction for the cell's size, mostly for the ions' polarisation beyond it. The motion and its forces are only those within the cell. By the forces that set off that motion, the phonons' mean energy is 63 meV, and so the Huang–Rhys factor is 3.9. That makes the band 0.29 eV wide at half its height in the cold, and 0.32 eV at 300 K. The two states' parabolas cross 7.1 eV up, which is the classical barrier to capture without light. Any error in HSE06's gap passes into these energies.", "HSE06 often makes so wide a gap too narrow, by a few tenths of an eV or, in the widest, by over 2 eV, so levels may lie further from one edge or both than is given, and one just inside the true gap may be missed."], "on DD-RSH-CAM": ["Our DFT code then relaxed the perfect cell and five of the defect's structures in DD-RSH-CAM, on the same lattice. The perfect cell's atoms hardly moved. The valence-band top and the gap of 3.63 eV are DD-RSH-CAM's by our DFT code for the crystal's own cell, whose atoms were relaxed likewise, but on a k-mesh and with its symmetry kept. That hardly changed the gap. DD-RSH-CAM's share of exact exchange falls from 100% at short range to 18% at long range, which is the inverse of the crystal's electronic permittivity, and is half way between at 0.3 Å.", "At each structure's end our DFT code searched for a lower electronic state, with the net spin free. The atoms were held in that search, so it can miss a state that is lower only once they have moved. For the states that count it found none more than 0.03 eV lower.", "At a charge of +1 the defect was also relaxed from this hybrid's state at a charge of 0, with a further hole put on another N nearby, which gave the state that counts, whose gain on relaxing is from there. It takes the larger supercell's change at 0, whatever is said of its own charge.", "With r²SCAN, VASP also relaxed the states that are stable or nearly so in a larger supercell, of 140 atoms whose images lie 12.2 Å apart, and corrected them likewise. That changed their energies by −0.01 eV at 0 and −0.03 eV at −1. DD-RSH-CAM wasn't run in that cell, and its energies at those charges are given the same changes. Any other charge takes the change of the nearest one that was repeated without a trapped carrier. Where its own hole is spread and not trapped, that state takes the change of the one without it.", "Counting from the valence-band top, the study from r²SCAN's energies, in HSE06's gap of 3.2 eV, has (0/−1) at 0.32 eV. That puts (0/−1) 2.90 eV below HSE06's conduction-band bottom. That study's energy at a charge of 0 isn't plain r²SCAN's, whose self-interaction tends to spread a carrier. The trapped hole's energy is taken from its orbital, as calculated in the same structure without that carrier.", "At a charge of −1, it has 4 N at 2.02 Å, where Ga had 4 N at 1.95 Å. At a charge of 0, with one unpaired electron and 57% of the atoms' spin on one N, it has 4 N at 2.00 to 2.17 Å, where Ga had 4 N at 1.95 Å. At a charge of +1, with two unpaired electrons and 56% of the atoms' spin on two N, it has 4 N at 1.98 to 2.24 Å, where Ga had 4 N at 1.95 Å.", "The defect's own relaxation in DD-RSH-CAM gained 0.41 eV at +1, 0.13 eV at 0 and 0.00 eV at −1. With self-interaction taken out, the study in r²SCAN traps a hole 0.32 eV from the valence-band top, at a charge of 0. Methods can differ by half an eV or more on such a carrier, even on one structure.", "Of that relaxation, 0.16 eV is the correction for the cell's size, mostly for the ions' polarisation beyond it. The motion and its forces are only those within the cell. By the forces that set off that motion, the phonons' mean energy is 58 meV, and so the Huang–Rhys factor is 10. That makes the band 0.44 eV wide at half its height in the cold, and 0.48 eV at 300 K. The two states' parabolas cross 2.4 eV up, which is the classical barrier to capture without light. Any error in DD-RSH-CAM's gap passes into these energies. Stiff modes rule the phonons' mean energy, so the Huang–Rhys factor is a lower bound. This hybrid's light, as it's calculated here, wasn't checked against measurement.", "The level (+1/0) lies so near the valence-band top that the charge +1 may not be stable.", "The search can miss holes that are trapped on separate anions, and the hybrid was given a further start for them only where its notes say so, on one choice of atoms. So a state with several holes may lie lower than any here, by some tenths of an eV or more, which would move or add levels on the valence band's side.", "A further hole began with its spin parallel to the others. "]}, "run_times": ["HSE06 single point, with a search for lower states, in our DFT code (72 atoms): 183 s on 8 vCPUs (AMD EPYC).", "HSE06 relaxation, with a search for lower states, in our DFT code (72 atoms): 93 s on 8 vCPUs (AMD EPYC).", "HSE06 band edges of the host in our DFT code (4 atoms): 6 s on 16 vCPUs (AMD EPYC).", "HSE06 relaxation of the host's own cell in our DFT code (4 atoms): 14 s on 8 vCPUs (Intel Xeon).", "HSE06 band edges of the host in our DFT code (4 atoms): 13 s on 8 vCPUs (AMD EPYC).", "HSE06 relaxation, with a search for lower states, in our DFT code, 2 runs (72 atoms): 21 to 22 s each on one H200.", "HSE06 relaxation, with a search for lower states, in our DFT code, 2 runs (72 atoms): 21 s each on one H100.", "DD-RSH-CAM single point, with a search for lower states, in our DFT code (72 atoms): 326 s on 8 vCPUs (AMD EPYC).", "DD-RSH-CAM relaxation, with a search for lower states, in our DFT code, 2 runs (72 atoms): 157 to 1,816 s each on 8 vCPUs (AMD EPYC).", "DD-RSH-CAM band edges of the host in our DFT code (4 atoms): 7 s on 16 vCPUs (AMD EPYC).", "DD-RSH-CAM relaxation of the host's own cell in our DFT code (4 atoms): 15 s on 8 vCPUs (AMD EPYC).", "DD-RSH-CAM band edges of the host in our DFT code (4 atoms): 21 s on 8 vCPUs (Intel Xeon).", "DD-RSH-CAM relaxation, with a search for lower states, in our DFT code, 3 runs (72 atoms): 24 to 50 s each on one H200.", "DD-RSH-CAM relaxation, with a search for lower states, in our DFT code (72 atoms): 36 s on one H100.", "HSE06 single point, with a search for lower states, in our DFT code (72 atoms): 12 s on one H200.", "DD-RSH-CAM single point, with a search for lower states, in our DFT code (72 atoms): 19 s on one H200.", "HSE06 single point of a reference in our DFT code, 2 runs (2 to 4 atoms): 24 to 38 s each on 8 vCPUs (AMD EPYC).", "r²SCAN single point, with a search for lower states, in our DFT code, 3 runs (72 atoms): 39 to 40 s each on 8 vCPUs (AMD EPYC).", "r²SCAN single point of a reference in our DFT code, 2 runs (2 to 4 atoms): 3 to 4 s each on 8 vCPUs (AMD EPYC)."]}